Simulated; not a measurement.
{"formula": "CaAl2As2O7", "space_group": "R32", "property": "infrared spectrum", "method": {"name": "r²SCAN, from the harmonic vibrations at Γ and the Born charges", "program": "dft", "known_error": "In our tests of r²SCAN on 200 measured infrared and Raman lines of 41 crystals, half of the frequencies were within 1.6% and nine in ten within 7%, soft ones worst, but no intensity was compared with a measurement."}, "notes": ["By symmetry, the optical modes are 5A1, seen in Raman spectra alone; 6A2, seen in infrared spectra alone; and 11E, seen in both Raman and infrared spectra.", "Only a few kinds of bond are examined in naming a mode's motion, so it may also stretch others.", "The lines are at their harmonic, transverse frequencies. Stability away from Γ wasn't calculated. Intensities are areas, averaged over directions and for a mole of the formula as it's written. A relative one has the largest as 100, and is null where symmetry forbids the line. Brackets give the direction of the field that is absorbed. Only the main shares of the kinetic energy are given.", "The remaining notes are on the crystal's structure and ground state.", "The gap in r²SCAN is typically 20 to 30% too narrow, by our tests."], "structure": {"cell": {"a": 5.112, "c": 22.973}, "sites": [["Ca", "3a", 0, 0, 0], ["Al", "6c", 0, 0, 0.4262], ["As", "6c", 0, 0, 0.2293], ["O", "3b", 0, 0, 0.5], ["O", "18f", 0.0134, 0.3859, 0.9352]], "relaxed_in": "r²SCAN", "starting_structure": "a calculated one from the Open Quantum Materials Database"}, "values": {"infrared_active_lines": 17, "strongest_line_cm-1": 703, "its_intensity_km_per_mol": 2641, "total_intensity_km_per_mol": 7470, "highest_polar_longitudinal_frequency_cm-1": 1081, "lines": [{"frequency_cm-1": 57, "symmetry": "E (⊥ c)", "relative_intensity": 0, "raman_active": true, "kinetic_energy": "As 47%, O 40%"}, {"frequency_cm-1": 133, "symmetry": "E (⊥ c)", "relative_intensity": 0, "raman_active": true, "kinetic_energy": "O 73%, As 23%"}, {"frequency_cm-1": 162, "symmetry": "A1", "relative_intensity": null, "raman_active": true, "kinetic_energy": "As 76%, O 23%"}, {"frequency_cm-1": 175, "symmetry": "E (⊥ c)", "relative_intensity": 16, "raman_active": true, "kinetic_energy": "Ca 83%"}, {"frequency_cm-1": 224, "symmetry": "A2 (∥ c)", "relative_intensity": 10, "raman_active": false, "kinetic_energy": "Ca 63%, O 28%"}, {"frequency_cm-1": 243, "symmetry": "A2 (∥ c)", "relative_intensity": 0, "raman_active": false, "kinetic_energy": "Al 49%, O 21%, As 19%"}, {"frequency_cm-1": 249, "symmetry": "E (⊥ c)", "relative_intensity": 0, "raman_active": true, "kinetic_energy": "O 80%"}, {"frequency_cm-1": 275, "symmetry": "E (⊥ c)", "relative_intensity": 4, "raman_active": true, "kinetic_energy": "O 79%, As 18%"}, {"frequency_cm-1": 288, "symmetry": "A2 (∥ c)", "relative_intensity": 0, "raman_active": false, "kinetic_energy": "O 70%, As 15%"}, {"frequency_cm-1": 303, "symmetry": "A1", "relative_intensity": null, "raman_active": true, "kinetic_energy": "O 93%"}, {"frequency_cm-1": 384, "symmetry": "E (⊥ c)", "relative_intensity": 13, "raman_active": true, "kinetic_energy": "O 48%, Al 37%, As 15%"}, {"frequency_cm-1": 396, "symmetry": "E (⊥ c)", "relative_intensity": 18, "raman_active": true, "kinetic_energy": "O 56%, Al 35%"}, {"frequency_cm-1": 469, "symmetry": "A1", "relative_intensity": null, "raman_active": true, "kinetic_energy": "Al 53%, O 42%"}, {"frequency_cm-1": 577, "symmetry": "E (⊥ c)", "relative_intensity": 23, "raman_active": true, "kinetic_energy": "O 71%, As 15%", "motion": "stretches As–O"}, {"frequency_cm-1": 595, "symmetry": "A2 (∥ c)", "relative_intensity": 35, "raman_active": false, "kinetic_energy": "O 76%"}, {"frequency_cm-1": 598, "symmetry": "E (⊥ c)", "relative_intensity": 39, "raman_active": true, "kinetic_energy": "O 74%, As 15%", "motion": "stretches As–O"}, {"frequency_cm-1": 700, "symmetry": "E (⊥ c)", "relative_intensity": 0, "raman_active": true, "kinetic_energy": "O 67%, Al 32%", "motion": "stretches Al–O"}, {"frequency_cm-1": 703, "symmetry": "E (⊥ c)", "relative_intensity": 100, "raman_active": true, "kinetic_energy": "O 69%, Al 31%", "motion": "stretches Al–O"}, {"frequency_cm-1": 730, "symmetry": "A1", "relative_intensity": null, "raman_active": true, "kinetic_energy": "O 51%, Al 41%"}, {"frequency_cm-1": 772, "symmetry": "A2 (∥ c)", "relative_intensity": 2, "raman_active": false, "kinetic_energy": "O 94%", "motion": "stretches As–O and Al–O"}, {"frequency_cm-1": 778, "symmetry": "A1", "relative_intensity": null, "raman_active": true, "kinetic_energy": "O 90%", "motion": "stretches As–O and Al–O"}, {"frequency_cm-1": 1047, "symmetry": "A2 (∥ c)", "relative_intensity": 23, "raman_active": false, "kinetic_energy": "O 79%, Al 20%", "motion": "stretches Al–O"}]}, "ground_state": {"method": "r²SCAN", "program": "dft", "energy_above_hull_meV_per_atom": 18, "magnetic_order": "none"}, "notes_on_the_results": {"notes": ["The Born charges, as means over directions and each element's atoms, are 2.56 for Ca, 2.64 for Al, 2.45 for As and −1.82 for O. A line's dipole needn't follow from the mean Born charges, since their principal values run from 1.83 to 2.76 for As and from −2.85 to −1.00 for O."]}, "run_times": {"this_property": ["r²SCAN DFPT Γ-point phonons, permittivity and Born charges with their ground state (12 atoms, 49 k-points, further k-points of its own for the field's response): 20 s on 16 vCPUs (AMD EPYC)."]}}